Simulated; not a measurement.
{"formula": "MnNi9Cu2", "space_group": "P4/mmm", "property": "magnetic ground state among collinear orders", "method": {"name": "r²SCAN", "program": "dft", "known_error": "On metals of V to Ni other than oxides and halides in our tests, it told rightly whether a magnet has a net moment or is an antiferromagnet in 82 of 96, made strong magnets' net moments 14% too large on average, and gave moments to 13 of 22 that have no magnetic order. Its competing phases and elements may have used any of our builds. Put on one zero, their energies agreed within 0.13 meV per atom in nine of ten, but about one magnetic run in fifty ended in another state."}, "notes": ["The moments are spins alone, and a site's is that within a sphere whose radius is about 0.4 of its atom's shortest bond.", "A label such as Ni1 counts that element's sites, in the structure's order.", "Moments that are too large can reverse the polarisation's sign, as they do in iron.", "In our tests r²SCAN made most magnetic metals' net moments too large, a few by over half. A weak moment can be several times too large, and even a large one may not be real."], "caution": "Some of these results are doubtful; see the notes after them.", "structure": {"cell": {"a": 3.514, "c": 10.547}, "sites": [["Mn", "1a", 0, 0, 0], ["Ni", "1c", 0.5, 0.5, 0], ["Ni", "2e", 0, 0.5, 0.5], ["Ni", "2h", 0.5, 0.5, 0.3345], ["Ni", "4i", 0, 0.5, 0.1698], ["Cu", "2g", 0, 0, 0.3357]], "relaxed_in": "r²SCAN", "starting_structure": "a calculated one from the Alexandria database"}, "values": {"magnetic_order": "ferromagnetic", "kind_of_order_is_decided_in_this_method": true, "net_moment_μB_per_formula_unit": 8.93, "magnetisation_T": 0.8, "site_moments_μB": {"Mn": 3.51, "Ni1": 0.76, "Ni2": 0.57, "Ni3": 0.61, "Ni4": 0.68, "Cu": 0.03}, "spin_polarisation_at_fermi_level_percent": -53, "list_of_orders": [{"order": "parallel spins", "energy_meV_per_magnetic_atom": 0}, {"order": "spins opposed in none of the Mn–Mn pairs at 3.51 Å and half at 10.55 Å", "energy_meV_per_magnetic_atom": 5.6}, {"order": "spins opposed in none of the Mn–Mn pairs at 3.51 Å and all at 10.55 Å", "energy_meV_per_magnetic_atom": 10.8}, {"order": "spins opposed in all of the Mn–Mn pairs at 3.51 Å and none at 10.55 Å", "energy_meV_per_magnetic_atom": 43}]}, "ground_state": {"method": "r²SCAN", "program": "dft", "energy_above_hull_meV_per_atom": 38}, "notes_on_the_results": {"notes": ["By their coarse meshes of k-points, the list's energies can be several meV off.", "The polarisation is averaged over about 0.1 eV, and is negative since it favours the minority spin.", "This is the lowest state found from nine collinear starts. The list's distances and energies, per Mn or Ni atom, are from rougher runs with fewer k-points, on the structure relaxed from parallel spins. With the two compared states relaxed and with the full k-points, the best other state of short period (spins opposed in none of the pairs at 3.51 Å and all at 10.55 Å) lies 12.2 meV per Mn or Ni atom higher. An order that turns over less often, as with two layers up and two down, or unevenly, as with one spin in four, lies closer to parallel spins, at +5.6 meV per Mn or Ni atom in the rougher runs, but isn't counted as the best other state. The list leaves out further states, from +56 up."]}}